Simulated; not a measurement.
{"formula": "Pb3ZrTi2O9", "space_group": "Cm", "property": "point defect", "of": {"defect": "Ti vacancy", "site": ["Ti", "2a", 0.6511, 0, 0.1651]}, "method": {"name": "r²SCAN supercell at one k-point, searched from several starting structures in PBEsol, corrected for its size, and set against HSE06's band edges", "program": "VASP 6.6.1, with our DFT code for the band edges and the permittivity, and pydefect 0.10.1 for the correction"}, "notes": ["At a charge of −2 or above, the vacancy's holes can bond the anions around it in many ways. So further starting structures brought those anions together, or moved one towards the empty site. The most promising new structures, if any, were also relaxed in r²SCAN, and count where it finds them clearly lower. A still lower one isn't ruled out.", "Each charge's spin was chosen at a k-point that splits degenerate levels, and in PBEsol unless another came close there, so a higher one may be the true one. Only the nearest neighbours are listed, so longer bonds may be left out. In such a compound of Pb and Ti, HSE06's gap may be too wide as well as too narrow, and the levels' depths err with it. The edges' error also passes into the formation energies of charged states, and of those with a shallow or localised carrier.", "The remaining notes are on the crystal's structure and ground state.", "The gap in r²SCAN is typically 20 to 30% too narrow, by our tests."], "values": {"host_band_gap_eV": 3.38, "stable_charges": null, "transition_levels": [{"charges": "+1/0", "above_valence_band_eV": null, "below_conduction_band_eV": null}, {"charges": "0/-4", "above_valence_band_eV": 0.55, "below_conduction_band_eV": 2.84}], "formation_energy_with_fermi_level_at_valence_band_top_eV": {"+1": null, "0": null, "-1": null, "-2": 6.55, "-4": 7.29}, "formation_energy_with_fermi_level_in_mid_gap_eV": null, "growth_for_these_energies": {"favours_the_defect": "most", "chemical_potentials_from_elements_at_0_K_eV": {"Ti": -8.03}, "in_equilibrium_with": ["the phases into which the crystal would decompose, in its place", "O₂ gas at 1000 K and 1 bar", "solid PbO from the Materials Project", "solid PbTiO₃ from the Materials Project"]}, "opposite_growth": {"chemical_potentials_from_elements_at_0_K_eV": {"Ti": -5.23}, "in_equilibrium_with": ["the phases into which the crystal would decompose, in its place", "elemental Pb", "solid PbO from the Materials Project", "solid PbTiO₃ from the Materials Project"], "adds_to_formation_energy_eV": 2.79}, "unpaired_electrons": {"+1": null, "0": null, "-4": null}}, "structure": {"cell": {"a": 10.277, "b": 5.603, "c": 7.035, "beta": 85.87}, "sites": [["Pb", "2a", 0, 0, 0], ["Pb", "2a", 0.3346, 0, 0.3257], ["Pb", "2a", 0.6577, 0, 0.6918], ["Zr", "2a", 0.976, 0, 0.4957], ["Ti", "2a", 0.3055, 0, 0.8242], ["Ti", "2a", 0.6511, 0, 0.1651], ["O", "2a", 0.1192, 0, 0.6615], ["O", "2a", 0.4409, 0, -0.0332], ["O", "2a", 0.7878, 0, 0.3039], ["O", "4b", 0.0345, 0.2623, 0.297], ["O", "4b", 0.1962, 0.2527, -0.0254], ["O", "4b", 0.358, 0.2449, 0.6414]], "relaxed_in": "r²SCAN", "starting_structure": "a calculated one from the Materials Project"}, "ground_state": {"method": "r²SCAN", "program": "our DFT code", "energy_above_hull_meV_per_atom": 20, "magnetic_order": "none"}, "notes_on_the_results": {"notes": ["Charges from +2 to −4 were calculated, in a supercell of 90 atoms whose images lie 10.3 Å apart. There, at one mean-value k-point, away from Γ, VASP relaxed 44 defect structures with PBEsol, and then, with r²SCAN, the best at each charge that the defect held. A relaxation stops, often at its first step in the second functional, once it is predicted to gain under 4 meV more in the first or 8 meV in the second, and that gain is counted. One that runs out of steps may have up to 50 meV left. The size correction (after Kumagai and Oba) uses a static permittivity of 22 to 172 by axis. Of two sites it is on the one that is lowest at a charge of −4, by 0.25 eV in PBEsol. Its other charges were started only there, and on another site its levels may differ.", "Aligned by the mean electrostatic potential, HSE06's valence-band top lies 0.40 eV below r²SCAN's, and its conduction-band bottom 0.51 eV above r²SCAN's, whose gap is 2.48 eV with the supercell's settings. These values leave out spin–orbit coupling, which narrows the ground state's gap by 0.03 eV. Unless it is said below, a deep level stays put while those edges move, so its depth changes by that edge's shift.", "The level (0/−4) takes more than one electron at once (negative U), and there the charge −1 lies 0.31 eV higher, −2 lies 0.36 eV higher and −3 lies 0.38 eV higher with its hole self-trapped (and its self-interaction taken out).", "At a charge of −4, one Pb atom nearby moves 1.0 Å towards the site, and then has 3 O at 2.23 to 2.47 Å, while one other Pb atom moves 1.0 Å towards the site. At a charge of 0, with two unpaired electrons and 85% of the atoms' spin on two O, one O atom nearby moves 1.8 Å, into the empty site, and then has 1 O at 1.24 Å. At a charge of +1, with one unpaired electron and 72% of the atoms' spin on two O, one O atom nearby moves 1.6 Å, into the empty site, and then has 2 O at 1.32 to 1.41 Å.", "At a charge of −2 it or the atoms near it can rearrange, but the best such structure that was found misses being stable by 0.36 eV where it comes nearest: one O atom nearby moves 2.2 Å, and then has 1 O at 1.46 Å.", "These energies put the crystal 20 meV per atom above its competing phases of other formulas, which is within the functional's error, so it is taken as level with them, which narrows the chemical potentials' range or fixes them.", "These further numbers aren't settled. A state at a charge of +2 isn't counted, since this method can't put a further, loosely held hole on the same footing as the trapped first one. With the Fermi level at (+1/0), the uncounted state at a charge of +2 lies 0.15 eV below the two that cross there. That leaves the list of stable charges and the level (+1/0) unsettled.", "With the Fermi level at the valence-band top, Zr on Ti's site and a distant vacancy of Zr together seem to cost less, so there this vacancy may turn into such a pair.", "These numbers aren't settled, and are only for information. The charges that came out stable are +1, 0 and −4. Counted from the valence-band top, the runs put the level (+1/0) at 0.29 eV.", "With the Fermi level at the valence-band top, the formation energy is 7.12 eV at a charge of −3. By these runs that charge is never stable.", "O₂ is taken as no richer than at 1000 K and 1 bar, and all else is at 0 K. With the Fermi level near enough to the conduction-band bottom its energy is below zero, so it would form until it had pushed the Fermi level back.", "Separate calculations, on this crystal or similar ones, suggest that, at a charge of +1, 0, −1, −2, −3 or −4, the vacancy may have a lower structure than this search found. So the values that this is estimated to change most aren't given, and others may be off by some tenths of an eV. The other values and notes are for the structures that were found, which may persist behind a barrier that wasn't calculated."], "on_the_method": {"known_error": "This sort of defect wasn't checked systematically, but donors' levels deeper than 0.1 eV were 0.4 eV from measured ones on average, and anion vacancies' 0.6 eV; formation energies were 0.5 eV off for Schottky and Frenkel pairs, nearly all in halides, and a like calculation of neutral oxygen vacancies was 0.8 eV off."}}, "run_times": {"this_property": ["Our DFT code, r²SCAN single point (15 atoms, 48 k-points): 14 s on 4 vCPUs (Intel Xeon).", "Our DFT code, HSE06 single point with band energies (15 atoms, 48 k-points, bands at 4 k-points): 63 s on 16 vCPUs (AMD EPYC).", "Our DFT code, r²SCAN single point with band energies (15 atoms, 90 k-points, bands at 4 k-points): 22 s on 4 vCPUs (Intel Xeon).", "Our DFT code, r²SCAN DFPT Γ-point phonons, permittivity and Born charges with their ground state (15 atoms, 48 k-points, further k-points of its own for the field's response): 40 s on 16 vCPUs (AMD EPYC).", "Our DFT code, r²SCAN DFPT Γ-point phonons with their ground state (15 atoms, 240 k-points): 98 s on 16 vCPUs (AMD EPYC).", "pydefect, finite-size charge corrections, 45 runs: 2 to 15 s each on 4 vCPUs, summing to 2.8 min.", "Its runs, timed or not, include those on the perfect crystal, and any on an element, but not those behind its hull of competing phases."]}}